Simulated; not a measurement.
{"formula": "Cs3NaW2O8", "space_group": "P-3m1", "property": "relaxed structure and formation energy", "method": {"name": "r²SCAN", "program": "dft", "known_error": "On oxides and halides in our tests, it missed measured formation enthalpies by 0.07 eV per atom and volumes by 1% on average. Its competing phases and elements may have used any of our builds. Put on one zero, their energies agreed within 0.13 meV per atom in nine of ten, but about one magnetic run in fifty ended in another state."}, "notes": ["A learned potential took the relaxation's first steps, and DFT finished it. No distortion of lower symmetry was looked for, except any that an order of spins or orbitals brings, so the crystal may be unstable against one.", "The values with spin–orbit coupling rest on a further run, with no atom moved. All the others leave it out.", "The hull is built from a list of measured and predicted phases of these elements, in the same method. Most of those were relaxed by a learned potential and then loosely by DFT, which in a few left the potential's cell as it was.", "In our tests the cohesive energies of 22 transition metals missed by 0.4 eV per atom on average, and a compound carries its elements' errors in proportion.", "A label such as Cs1 counts that element's sites, in the structure's order.", "The formation energy is relative to bcc Cs, bcc Na, bcc W and O₂ molecules.", "Our list of phases has no other structure of this formula, so none was compared.", "In a wide-gap oxide of Ti, V, Nb, Ta, Mo or W, the gap in r²SCAN is typically 0 to 15% below the measured edge of absorption, by our tests."], "values": {"formation_energy_eV_per_atom": -2.361, "energy_above_hull_meV_per_atom": 7, "cohesive_energy_eV_per_atom": 5.35, "band_gap_eV": 5.71, "gap_is_direct": false, "least_direct_gap_eV": 5.76, "density_g_per_cm3": 5.27, "volume_Å3_per_atom": 20.66, "magnetic_order": "none", "formation_energy_with_spin_orbit_eV_per_atom": -2.354, "band_gap_with_spin_orbit_eV": 5.7, "least_direct_gap_with_spin_orbit_eV": 5.74, "dimensions_of_bonding": 3, "is_polar": false, "nearest_neighbours_Å": {"W–O": 1.77, "Na–O": 2.53, "Cs–O": 2.9}, "neighbours": {"Cs1": "12 O (6 at 3.25 and 6 at 3.68 Å)", "Cs2": "10 O (1 at 2.90, 6 at 3.19 and 3 at 3.40 Å)", "Na": "6 O at 2.53 Å [NaO₆ octahedron, angles 86 to 94°]", "W": "4 O (1 at 1.77 and 3 at 1.79 Å) [WO₄ tetrahedron]", "O1": "1 W at 1.77 Å and 4 Cs (1 at 2.90 and 3 at 3.68 Å)", "O2": "1 W at 1.79 Å, 1 Na at 2.53 Å and 4 Cs (2 at 3.19, 1 at 3.25 and 1 at 3.40 Å)"}, "shortest_distances_of_other_pairs_Å": {"Cs–W": 3.59, "Cs–Na": 3.93}, "lowest_mixture_of_other_formulas": [{"formula": "Cs2WO4", "space_group": "Pnma", "share_of_atoms": 0.75, "formation_energy_eV_per_atom": -2.377, "structure_is_from": "the Materials Project"}, {"formula": "Na2WO4", "space_group": "Fd-3m", "share_of_atoms": 0.25, "formation_energy_eV_per_atom": -2.339, "structure_is_from": "the Materials Project"}], "energy_above_that_mixture_meV_per_atom": 7}, "structure": {"cell": {"a": 6.361, "c": 8.253}, "sites": [["Cs", "1a", 0, 0, 0], ["Cs", "2d", "1/3", "2/3", 0.3302], ["Na", "1b", 0, 0, 0.5], ["W", "2d", "1/3", "2/3", 0.7648], ["O", "2d", "1/3", "2/3", 0.9791], ["O", "6i", 0.1812, 0.8188, 0.6892]], "relaxed_in": "r²SCAN", "before_relaxation": {"source": "a calculated one from the Alexandria database", "space_group": "P-3m1", "cell": {"a": 6.504, "c": 8.394}, "sites": [["Cs", "1a", 0, 0, 0], ["Cs", "2d", "1/3", "2/3", 0.3269], ["Na", "1b", 0, 0, 0.5], ["W", "2d", "1/3", "2/3", 0.7647], ["O", "2d", "1/3", "2/3", 0.9803], ["O", "6i", 0.1813, 0.8187, 0.6894]]}}, "notes_on_the_results": {"notes": ["Through its 6 O, Na shares corners with 6 W. Through its 4 O, W shares corners with 3 Na. That count leaves out Cs.", "No moments survive from a start with parallel spins.", "The band gap is indirect, from K to Γ. The least direct gap lies at K."]}, "run_times": {"relaxation_and_ground_state": ["The learned potential PET-MAD, first guess at the structure, which DFT may not use (14 atoms): 13 s on 4 vCPUs (AMD EPYC).", "r²SCAN single point, 3 runs (14 atoms): from 7 s (18 k-points) to 17 s (36 k-points, spin-polarised) on 4 vCPUs, summing to 32 s.", "r²SCAN relaxation (14 atoms, 36 k-points, 4 steps): 9 s on 4 vCPUs (AMD EPYC).", "r²SCAN single point with band energies, 2 runs (14 atoms, 36 k-points): 8 s (bands at 8 k-points) and 15 s (bands at 47 k-points) on 4 vCPUs (AMD EPYC).", "r²SCAN+SOC single point with band energies (14 atoms, 18 k-points, bands at 10 k-points): 6 s on 16 vCPUs (AMD EPYC).", "Together these used 6.7 vCPU-minutes."]}}